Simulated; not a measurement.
{"formula": "Ca4Al2(CO3)(OH)12·5H2O", "space_group": "P1", "property": "piezoelectric response", "method": {"name": "r²SCAN+rVV10, from the Berry phases and stresses of strained cells, the Born charges and the vibrations at Γ, at 0 K, with the response to a field in r²SCAN", "program": "dft", "known_error": "In our tests of r²SCAN on three crystals like wurtzite, d₃₃ was 2 to 20% from the measured one, and a soft crystal's coefficients, or those whose electrons' and atoms' parts largely cancel, can be much further off."}, "notes": ["The H nuclei's zero-point motion is left out, and can change the response greatly where a hydrogen bond is short or a group of atoms turns easily.", "The coefficients are the independent ones of one domain, in Voigt's notation, with x along a and y in the plane of a and b. e is for a held strain, and d for a free crystal. Both change sign in the inverted crystal.", "The remaining notes are on the crystal's structure and ground state.", "The gap in r²SCAN+rVV10 is typically 20 to 30% too narrow, by our tests."], "structure": {"cell": {"a": 5.716, "b": 8.35, "c": 9.65, "alpha": 65.93, "beta": 82.24, "gamma": 81.07}, "sites": [["Ca", "1a", 0, 0, 0], ["Ca", "1a", 0.0386, 0.239, 0.611], ["Ca", "1a", 0.5039, 0.5049, 0.4966], ["Ca", "1a", 0.5454, 0.7385, 0.1036], ["Al", "1a", 0.0262, 0.6182, 0.3017], ["Al", "1a", 0.5173, 0.1233, 0.8056], ["H", "1a", -0.0051, 0.5984, 0.8359], ["H", "1a", 0.0025, 0.6216, 0.5596], ["H", "1a", 0.0545, 0.6339, 0.0329], ["H", "1a", 0.0825, 0.2534, 0.121], ["H", "1a", 0.1911, 0.3427, 0.8411], ["H", "1a", 0.2098, 0.878, 0.2984], ["H", "1a", 0.2428, 0.1244, 0.3372], ["H", "1a", 0.2581, 0.6175, 0.7777], ["H", "1a", 0.312, 0.8334, 0.5721], ["H", "1a", 0.3459, 0.3963, 0.2669], ["H", "1a", 0.361, 0.8599, 0.8031], ["H", "1a", 0.4692, 0.4863, 0.9784], ["H", "1a", 0.5092, 0.1275, 0.2949], ["H", "1a", 0.5431, 0.1322, 0.5371], ["H", "1a", 0.4864, 0.1034, 0.0769], ["H", "1a", 0.5804, 0.7617, 0.6176], ["H", "1a", 0.6811, 0.3903, 0.8], ["H", "1a", 0.7212, 0.4089, 0.0355], ["H", "1a", 0.7095, 0.8374, 0.3437], ["H", "1a", 0.8377, 0.9098, 0.7586], ["H", "1a", 0.849, 0.3566, 0.308], ["H", "1a", 0.8803, 0.147, 0.2315], ["C", "1a", 0.9028, 0.945, 0.5038], ["O", "1a", 0.0891, 0.5498, 0.508], ["O", "1a", 0.1004, 0.006, 0.4983], ["O", "1a", 0.1538, 0.5522, 0.8683], ["O", "1a", 0.1774, 0.8315, 0.2277], ["O", "1a", 0.2075, 0.2311, 0.83], ["O", "1a", 0.3368, 0.5085, 0.2762], ["O", "1a", 0.3587, 0.1808, 0.2499], ["O", "1a", 0.3689, 0.9094, 0.8763], ["O", "1a", 0.4209, 0.7248, 0.6188], ["O", "1a", 0.4538, 0.1919, 0.5977], ["O", "1a", 0.5838, 0.053, 0.0117], ["O", "1a", 0.6257, 0.5186, 0.9755], ["O", "1a", 0.6662, 0.3372, 0.7303], ["O", "1a", 0.7158, 0.733, 0.3225], ["O", "1a", 0.7636, 0.0273, 0.3957], ["O", "1a", 0.8265, 0.0106, 0.7854], ["O", "1a", 0.8462, 0.8053, 0.6168], ["O", "1a", 0.8751, 0.4059, 0.378], ["O", "1a", 0.9253, 0.2227, 0.1223], ["O", "1a", 0.9588, 0.687, 0.0968]], "relaxed_in": "r²SCAN+rVV10", "starting_structure": "a measured one from the Crystallography Open Database"}, "values": {"largest_longitudinal_e_C_per_m2": 0.09, "largest_longitudinal_d_pC_per_N": 2.4, "largest_shear_d_pC_per_N": null, "size_of_hydrostatic_d_pC_per_N": 1.8, "largest_longitudinal_g_mV_m_per_N": 46.9, "largest_thickness_coupling_k2_percent": 0.2, "largest_shear_thickness_coupling_k2_percent": 0.7, "largest_clamped_film_e31f_C_per_m2": 0.13, "largest_harvesting_figure_GPa": 0.3, "e_C_per_m2": {"e11": 0.07, "e12": -0.06, "e13": -0.05, "e14": 0.0, "e15": -0.05, "e16": -0.01, "e21": -0.03, "e22": -0.05, "e23": -0.1, "e24": -0.03, "e25": 0.0, "e26": -0.03, "e31": 0.01, "e32": 0.01, "e33": 0.02, "e34": -0.02, "e35": 0.01, "e36": 0.02}, "d_pC_per_N": null}, "ground_state": {"method": "r²SCAN+rVV10", "program": "dft", "energy_above_hull_meV_per_atom": 0, "magnetic_order": "none"}, "notes_on_the_results": {"notes": ["Elastic constants, with the atoms free and no field: C₁₁ = 97.1, C₁₂ = 30.1, C₁₃ = 32.7, C₂₂ = 70.9, C₂₃ = 34.0, C₃₃ = 76.6, C₄₄ = 22.4, C₅₅ = 28.4 and C₆₆ = 20.1 GPa, among others.", "The longitudinal e is largest in size along (x, y, z) = (0.35, 0.82, 0.46), at −0.09 C/m². Of that, −0.01 comes from the electrons with the atoms held, and −0.08 from the atoms' shifts, to which the vibration at 193 cm⁻¹ (62% O and 30% Ca, by kinetic energy) gives −0.10.", "A plate's most nearly longitudinal thickness vibration has a coupling k² of up to 0.2%, with the plate's normal along (x, y, z) = (0.35, 0.79, 0.51). Along it, the static permittivity with the cell held is 5.6, and the stiffness against stretching is 63 GPa. A shear thickness vibration's k² is up to 0.7%, with the normal along (x, y, z) = (0.86, 0.38, 0.33). Its motion is along (x, y, z) = (−0.31, 0.48, 0.82), with an e of 0.08 C/m² in size and a stiffness at zero field of 18.8 GPa. The static permittivity along that normal is 6.1.", "In a film that its substrate holds in the plane, the transverse coefficient e₃₁,f, which is the charge on its faces for a stretch in the plane, is up to 0.13 C/m² in size, with the film's normal along (x, y, z) = (0.96, 0.22, −0.20). With that normal, e₃₁,f is −0.13 C/m² for a stretch along (x, y, z) = (0.24, −0.21, 0.95), against −0.06 for one across that. Of the −0.13, +0.06 comes from the electrons with the atoms held, and −0.19 from the atoms' shifts, to which the vibration at 260 cm⁻¹ (57% O and 37% Ca, by kinetic energy) gives −0.12. The harvesting figure e₃₁,f²/ε is up to 0.30 GPa, with the normal along (x, y, z) = (0.96, 0.23, −0.18), where the film's relative permittivity is 6.5.", "The strain coefficients d are too unsure to count one by one, since together they would change by more than a quarter with C₁₁, C₂₂, … C₆₆ each 1 GPa stiffer and the vibrations stiffer by their likely error. Most of that change comes from the vibrations, the lowest of which is at 72 cm⁻¹. So stiffened, the largest shear coefficient would be 3.6 pC/N. The largest longitudinal d is less sensitive, and is 2.4 pC/N in size, with the field along (x, y, z) = (−0.92, 0.16, 0.35). A plate's largest voltage coefficient g is less sensitive, and is 46.9 mV m/N in size, with the field along (x, y, z) = (0.43, 0.67, 0.60). The hydrostatic coefficient, which is the polarisation that an equal pressure on all sides gives, is less sensitive, and is 1.8 pC/N in size.", "Those oversensitive figures came out as follows: the largest shear coefficient 5.5 pC/N."]}, "run_times": {"this_property": ["r²SCAN+rVV10 finite-difference Γ-point phonons with their ground state (49 atoms, 24 k-points): 32 min on 16 vCPUs (Intel Xeon).", "r²SCAN DFPT permittivity and Born charges with their ground state (49 atoms, 24 k-points, further k-points of its own for the field's response): 35 s on 16 vCPUs (Intel Xeon).", "r²SCAN+rVV10 single point with Berry-phase polarisation, 13 runs (49 atoms, 45 k-points): 9 to 36 s each on 16 vCPUs, summing to 4.3 min.", "Together these used 9.7 vCPU-hours."]}}